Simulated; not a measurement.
{"formula": "YCoSn3", "space_group": "I4mm", "property": "Bader charges", "method": {"name": "r²SCAN, with Bader's analysis of the density", "program": "our DFT code", "known_error": "In our tests on over 100 crystals, our DFT code's and VASP's mean charges of an element differed by 0.01 e in the median, and by about 0.3 e at most, in perchlorates, where our DFT code's match a calculation with all the electrons."}, "notes": ["Sites are numbered by element in the order of the structure's list, and are given only where an element's atoms differ by 0.05 e or more.", "A Bader charge is not an oxidation state: in a salt it's usually smaller, and in an alloy it also counts how the atoms share the space.", "Our own script averages the atoms' charges, and gives any maximum of the density on a bond between two like atoms of a non-metal or metalloid to those atoms.", "Electrons between the atoms, as in an electride, count as an atom's unless the density has a maximum there.", "The values leave out spin–orbit coupling.", "The remaining notes are on the crystal's structure and ground state.", "r²SCAN puts the magnetic metals Cr, Fe and Co too low in energy beside many of their compounds, so one that has been made can seem unstable, most of all where that element is among its competing phases. r²SCAN puts grey tin, the reference for Sn, about 0.1 eV per atom too far below white tin, the metal (against the real difference in Mehl et al., arXiv:2010.07168). So a metal's formation energy can be about 0.1 eV too high for each Sn atom, as our fit to measured intermetallics also finds, with a wide scatter. That changes its energy above the hull only where elemental Sn is a competing phase."], "structure": {"cell": {"a": 4.636, "c": 10.646}, "sites": [["Y", "2a", 0, 0, 0], ["Co", "2a", 0, 0, 0.3112], ["Sn", "2a", 0, 0, 0.5368], ["Sn", "4b", 0, 0.5, 0.2317]], "relaxed_in": "r²SCAN", "starting_structure": "a guess, made by putting other elements into a known structure and scaling its cell"}, "values": {"mean_charges_e": {"Y": 1.65, "Co": -0.66, "Sn": -0.33}, "charges_of_unlike_sites_e": {"Sn1": -0.71, "Sn2": -0.14}, "mean_basin_volumes_Å3": {"Y": 18.3, "Co": 16.3, "Sn": 26.6}}, "ground_state": {"method": "r²SCAN", "program": "our DFT code", "energy_above_hull_meV_per_atom": 133, "magnetic_order": "none"}, "run_times": {"this_property": ["Our DFT code, r²SCAN single point with Bader charges (5 atoms, 864 k-points): 22 s on 4 vCPUs (AMD EPYC)."]}}